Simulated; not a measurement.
{"formula": "Rb2PtCl6", "space_group": "Fm-3m", "property": "large polarons", "method": {"name": "r²SCAN+rVV10, by Fröhlich's model and Feynman's solution of it, from the band masses, the Born charges and the vibrations at Γ, with the response to a field in r²SCAN", "program": "dft", "known_error": "In our tests on six simple semiconductors and halides, the electrons' coupling lay within 20% of the value that follows from measurements in five (listed by Devreese, arXiv:cond-mat/0004497) and was half of it in CuCl (whose measured phonon we took from memory), and holes, edges of d or f bands and compounds of Pb, Bi or Po weren't tested."}, "notes": ["Spin–orbit coupling is left out. Where an edge is made of the levels of Pt, other than s levels, it can change that carrier's mass severalfold, and the other values change with the mass.", "Masses are in electron masses, at the polar phonons' energy from each band edge, and α is the Fröhlich coupling. The model leaves out short-range forces, which can trap a carrier whatever its α.", "The remaining notes are on the crystal's structure and ground state.", "In our tests on compounds of Rh, Ir, Pd, Pt or Au with oxygen or a halogen, the gap in r²SCAN+rVV10 was typically 30 to 50% narrower than HSE06's, which may itself be too wide.", "With spin–orbit coupling a gap in r²SCAN+rVV10 is usually too narrow, so it needn't be nearer the real one than the gap without."], "values": {"electron_frohlich_coupling": 3.1, "electron_polaron_binding_meV": 46, "electron_polaron_mass_m_e": 1.3, "hole_frohlich_coupling": 7.44, "hole_polaron_binding_meV": null, "hole_polaron_mass_m_e": null, "mean_longitudinal_polar_phonon_meV": 14}, "structure": {"cell": {"a": 9.824}, "sites": [["Rb", "8c", 0.25, 0.25, 0.25], ["Pt", "4a", 0, 0, 0], ["Cl", "24e", 0.2374, 0, 0]], "relaxed_in": "r²SCAN+rVV10", "starting_structure": "a measured one from the Crystallography Open Database"}, "ground_state": {"method": "r²SCAN+rVV10", "program": "dft", "energy_above_hull_meV_per_atom": 0, "magnetic_order": "none"}, "notes_on_the_results": {"notes": ["ε∞ is 3.26 and ε₀ is 5.34, and 1/ε∞ − 1/ε₀, as a mean over directions, is 0.119. The longitudinal polar modes that screen most lie between 11 and 42 meV. One mean stands for them only roughly.", "Electrons, at X: the conductivity mass is 0.67, and α uses ⟨√m⟩² = 0.67. Summed over the polar modes, α is 3.10, and with a mean phonon of 14 meV the length √(ħ/2mω) is 19.9 Å. The polaron is bound by 46.5 meV, and its mass is 1.3.", "Holes, at X: the conductivity mass is 2.9, and α uses ⟨√m⟩² = 3.9, over 2 bands. Summed over the polar modes, α is 7.44, and with a mean phonon of 14 meV the length √(ħ/2mω) is 8.3 Å. The polaron is bound by 126 meV, and its mass is 210. With the band's anisotropy, the coupling adds to the polaron's mass, to first order, as α = 14.00 would in a round band. The bands' mixing, which is left out, would make the polaron heavier. By direction and band, the masses run from about 1.5 to 110 or more, so one mass stands for them only roughly. The polaron's binding and mass count as no value, since so strongly coupled a carrier may well trap itself and hop, which a large polaron's model doesn't describe.", "Each band within 0.12 eV of an edge is calculated out to 0.4 Å⁻¹ from it, and interpolated smoothly between the calculated directions. The conductivity mass is from the carriers' mean squared speed in those bands, by Boltzmann's weights. Their kT is set to two fifths of the phonons' energy, so that a parabolic band's current would be carried at that energy.", "For the coupling and the range of masses, a band is taken as a parabola in each direction, which understates α and the polaron's mass where it flattens further out. Where it doesn't reach the phonons' energy, the parabola is fitted where it comes nearest to that, and is rough. In the coupling, a split-off band counts by its Boltzmann factor at 300 K, or is left out if it's over 0.04 eV away and flat in some direction. A polaron's mass is the conductivity mass times the factor that Feynman's whole solution gives for the ellipsoid that best fits its band."]}, "run_times": {"this_property": ["r²SCAN+rVV10 finite-difference Γ-point phonons with their ground state (9 atoms, 4×4×4 k-mesh): 14 s on 16 vCPUs (AMD EPYC).", "r²SCAN DFPT permittivity and Born charges with their ground state (9 atoms, 4×4×4 k-mesh, further k-points of its own for the field's response): 17 s on 4 vCPUs (AMD EPYC).", "r²SCAN+rVV10 single point with band energies, 2 runs (9 atoms, 4×4×4 k-mesh): 5 s (bands at 2 k-points) and 17 s (bands at 56 k-points) on 4 vCPUs (Intel Xeon).", "Together these used 6.3 vCPU-minutes."]}}